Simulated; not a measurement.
{"formula": "V4O5(AsO4)2", "space_group": "P1", "property": "dielectric response", "method": {"name": "r²SCAN finite displacements for the vibrations and the Born charges, by forces and Berry phases, and HSE06 perturbation theory for the electronic permittivity, at 0 K, in its magnetic order", "program": "dft", "known_error": "In our tests of this method on magnetic insulators in which HSE06 gave a value, most of them with a U, the electronic permittivity was typically 5% from the measured one (12 crystals, whose mean errors reached 10%), and the static one typically 7% (15, many measured at room temperature, whose mean errors reached 21%)."}, "notes": ["Perturbation theory here doesn't take r²SCAN with spin, so the electronic permittivity is HSE06's, on the same structure.", "The indices and the reflectance, at normal incidence, hold well below the gap and above the vibrations, and the polarisability is by Clausius and Mossotti's relation. A single permittivity is a mean over directions, and the single index and the reflectance follow from the mean electronic permittivity. The principal indices are listed lowest first, and the birefringence is their spread.", "Tensors have x along a and y in the plane of a and b, and a Born tensor is that of the atom at its site's listed position, with a row for each direction of the field. An element's sites are numbered in the structure's order.", "The listed frequencies are harmonic, at Γ and transverse, with each degenerate set given once. Stability away from Γ wasn't calculated.", "The static permittivity is for a cell that keeps its shape, so it leaves out any part from a piezoelectric strain.", "The remaining notes are on the crystal's structure and ground state.", "r²SCAN can choose the wrong magnetic order, or give one to a crystal that really has none."], "caution": "Some of these results are doubtful; see the notes after them.", "values": {"static_permittivity": 12.1, "electronic_permittivity": 4.71, "ionic_permittivity": 7.35, "refractive_index": 2.17, "principal_refractive_indices": [2.093, 2.14, 2.272], "birefringence": 0.179, "reflectance_below_the_gap": 0.136, "electronic_polarisability_Å3_per_formula_unit": 27.6, "static_permittivity_tensor": [[12.9, -2.1, -0.8], [-2.1, 12.1, 0.9], [-0.8, 0.9, 11.1]], "electronic_permittivity_tensor": [[4.73, -0.36, -0.14], [-0.36, 4.8, 0.05], [-0.14, 0.05, 4.59]], "born_charges_e": [{"site": "V1", "mean": 4.16, "tensor": [[3.72, -0.97, -0.06], [-0.13, 3.92, -0.13], [-0.24, -0.1, 4.86]]}, {"site": "V2", "mean": 4.41, "tensor": [[4.69, -1.28, -0.46], [0.72, 5.22, 1.12], [-0.91, 0.79, 3.33]]}, {"site": "V3", "mean": 3.95, "tensor": [[4.41, -0.33, 0.11], [0.35, 3.96, -0.02], [0.45, 0.42, 3.49]]}, {"site": "V4", "mean": 4.06, "tensor": [[5.2, 0.5, -0.94], [-0.3, 3.06, 0.86], [-0.58, 0.36, 3.93]]}, {"site": "As1", "mean": 4.13, "tensor": [[4.06, 0.72, 0.03], [-0.71, 4.33, -0.06], [0.21, 0.29, 4.0]]}, {"site": "As2", "mean": 4.38, "tensor": [[4.1, 1.02, -0.55], [-0.78, 4.44, 0.07], [-0.37, -0.17, 4.59]]}, {"site": "O1", "mean": -2.63, "tensor": [[-1.92, -0.55, 0.16], [-1.6, -2.39, -1.22], [-0.12, -0.61, -3.59]]}, {"site": "O2", "mean": -1.85, "tensor": [[-1.94, 0.81, -0.44], [1.15, -2.41, 0.45], [-0.48, 0.42, -1.21]]}, {"site": "O3", "mean": -1.34, "tensor": [[-1.6, -0.27, 0.61], [-0.43, -0.87, 0.37], [1.08, 0.47, -1.53]]}, {"site": "O4", "mean": -1.73, "tensor": [[-1.88, 0.67, -0.14], [1.05, -2.19, 0.16], [-0.24, 0.06, -1.13]]}, {"site": "O5", "mean": -1.37, "tensor": [[-0.97, -0.13, -0.21], [-0.45, -0.97, -0.7], [-0.65, -0.88, -2.19]]}, {"site": "O6", "mean": -2.61, "tensor": [[-4.28, 1.51, 1.19], [2.28, -2.39, -0.65], [0.68, -0.08, -1.16]]}, {"site": "O7", "mean": -2.03, "tensor": [[-2.06, 0.14, 0.66], [0.28, -2.04, 0.66], [0.78, 0.77, -1.98]]}, {"site": "O8", "mean": -2.03, "tensor": [[-2.17, -1.17, -0.35], [-0.72, -1.76, -0.35], [-0.24, -0.57, -2.15]]}, {"site": "O9", "mean": -2.12, "tensor": [[-2.01, 0.73, -0.42], [0.73, -2.12, -0.52], [-0.03, -0.74, -2.22]]}, {"site": "O10", "mean": -2.14, "tensor": [[-1.69, 0.56, -0.51], [0.67, -2.44, -0.65], [-0.33, -0.68, -2.27]]}, {"site": "O11", "mean": -2.06, "tensor": [[-3.11, -1.62, 0.55], [-1.08, -1.91, 0.26], [0.34, 0.25, -1.15]]}, {"site": "O12", "mean": -2.16, "tensor": [[-1.76, -0.75, 0.8], [-1.08, -1.77, 0.43], [0.47, 0.34, -2.95]]}, {"site": "O13", "mean": -1.03, "tensor": [[-0.79, 0.38, -0.04], [0.05, -1.64, -0.07], [0.17, -0.35, -0.65]]}], "infrared_active_frequencies_cm-1": [109, 113, 134, 163, 184, 187, 200, 201, 219, 228, 237, 246, 253, 264, 276, 285, 288, 308, 311, 316, 321, 332, 334, 341, 351, 363, 380, 383, 391, 397, 407, 421, 435, 444, 465, 469, 508, 516, 521, 532, 547, 573, 652, 736, 755, 766, 791, 811, 831, 839, 861, 867, 872, 896], "permittivity_that_each_adds": [0.32, 0.19, 0.06, 0.08, 0.03, 0.11, 0.06, 0.14, 0.07, 0.17, 0.04, 0.15, 0.07, 0.2, 0.29, 0.12, 0.04, 0.19, 0.01, 0.19, 0.24, 0.13, 0.07, 0.27, 0.18, 0.47, 0.11, 0.07, 0.14, 0.2, 0.14, 0.28, 0.1, 0.06, 0.3, 0.08, 0.05, 0.04, 0.16, 0.1, 0.49, 0.14, 0.11, 0.2, 0.14, 0.1, 0.05, 0.04, 0.13, 0.02, 0.05, 0.09, 0.05, 0.02], "other_optical_frequencies_cm-1": [], "highest_polar_longitudinal_frequency_cm-1": 960}, "structure": {"cell": {"a": 4.938, "b": 4.955, "c": 8.803, "alpha": 79.54, "beta": 89.58, "gamma": 80.66}, "sites": [["V", "1a", 0, 0, 0], ["V", "1a", 0.1971, 0.1664, 0.3865], ["V", "1a", 0.4942, 0.2846, 0.7416], ["V", "1a", 0.7703, 0.8267, 0.3251], ["As", "1a", 0.5175, 0.4963, 0.0959], ["As", "1a", 0.952, 0.7339, 0.685], ["O", "1a", 0.0302, 0.039, 0.2126], ["O", "1a", 0.1922, 0.619, 0.0416], ["O", "1a", 0.2384, 0.1371, 0.895], ["O", "1a", 0.2866, 0.6481, 0.7305], ["O", "1a", 0.3799, 0.2028, 0.5835], ["O", "1a", 0.4669, 0.8062, 0.4063], ["O", "1a", 0.5186, 0.266, 0.2646], ["O", "1a", 0.6775, 0.7675, 0.1193], ["O", "1a", 0.6867, 0.326, 0.9636], ["O", "1a", 0.7923, 0.9296, 0.8109], ["O", "1a", 0.8051, 0.4628, 0.6663], ["O", "1a", 0.9364, 0.9455, 0.5045], ["O", "1a", 0.9975, 0.4849, 0.3652]], "relaxed_in": "r²SCAN", "starting_structure": "a calculated one from the Materials Project"}, "ground_state": {"method": "r²SCAN", "program": "dft", "energy_above_hull_meV_per_atom": 24, "magnetic_order": "antiferromagnetic", "kind_of_order_is_decided_in_this_method": false}, "notes_on_the_results": {"notes": ["For one entry of the Born tensor of the site O13, r²SCAN gives −1.64 e and HSE06 gives −4.10 e. So large a difference is rare in our runs, and either calculation's Born charges may be far off, as may any figure that rests on them.", "Of the 7.35 that the ions add to the mean permittivity, 0.49 comes from the vibration at 547 cm⁻¹ (kinetic energy 87% O and 10% V). The lowest vibration that adds 0.1 or more is at 109 cm⁻¹ (65% V, 21% O and 14% As), and adds 0.32. The polar vibrations' mean frequency, weighted by what each adds and taken over inverse squares, is 267 cm⁻¹.", "The lowest optical vibration's kinetic energy is 65% V, 21% O and 14% As, and the highest one's 86% O and 11% V.", "Where the gap without exact exchange is narrow or closed, as it is here, HSE06's electronic permittivity can be far off.", "For comparison, the crystal was relaxed again and calculated wholly in PBEsol, with a U of 2.4 eV on V. Its volume there is 0.1% larger. Its gap on the k-mesh is then 1.33 eV. That gives a mean electronic permittivity of 6.00 and a static one of 14.0, with the lowest vibration at 109 cm⁻¹. That relaxation, and any run in PBEsol with phonons or Berry phases, count in this record's times, but not in its values.", "The remaining notes are on the crystal's structure and ground state.", "The magnetic order is undecided, since the lowest states are too close to rank with confidence.", "The gap depends on the order: in r²SCAN and on the same k-points, another state, with a net moment of 4.0 μB per formula unit, has a gap that is 0.09 eV narrower.", "Without a U, the gap in r²SCAN of a compound with moments on an open d shell can be several times too narrow."]}, "run_times": {"this_property": ["r²SCAN finite-difference Γ-point phonons with their ground state (38 atoms, 60 k-points, spin-polarised): 2.0 h on 16 vCPUs (Intel Xeon).", "r²SCAN single point with Berry-phase polarisation, 115 runs (38 atoms, 120 k-points, spin-polarised): 54 s to 6.1 min each on 16 vCPUs, summing to 5.1 h.", "HSE06 single point (38 atoms, 24 k-points, spin-polarised): 68 s on 16 vCPUs (AMD EPYC).", "HSE06 DFPT permittivity and Born charges with their ground state (38 atoms, 24 k-points, further k-points of its own for the field's response, spin-polarised): 22 min on 32 vCPUs (Intel Xeon).", "PBEsol+U single point, 3 runs (38 atoms, spin-polarised): from 27 s to 57 s (both of those: 30 k-points) on 16 vCPUs, summing to 2.3 min.", "PBEsol+U search for the lowest filling of the orbitals (38 atoms, 8 k-points, spin-polarised, light settings): 2.2 min on 4 vCPUs (Intel Xeon).", "PBEsol+U relaxation (38 atoms, 30 k-points, spin-polarised, 8 steps): 1.7 min on 16 vCPUs (Intel Xeon).", "PBEsol+U single point with band energies, 2 runs (38 atoms, 112 k-points, spin-polarised): 1.8 min (bands at 105 k-points) and 3.2 min (bands at 75 k-points) on 16 vCPUs.", "PBEsol+U DFPT Γ-point phonons, permittivity and Born charges with their ground state (38 atoms, 60 k-points, further k-points of its own for the field's response, spin-polarised): 65 min on 16 vCPUs (Intel Xeon).", "Together these used 146 vCPU-hours."]}}